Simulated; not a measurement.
{"formula": "Ba2Pd12Sn7", "space_group": "P-3", "property": "Bader charges", "method": {"name": "r²SCAN, with Bader's analysis of the density", "program": "our DFT code", "known_error": "In our tests on over 100 crystals, our DFT code's and VASP's mean charges of an element differed by 0.01 e in the median, and by about 0.3 e at most, in perchlorates, where our DFT code's match a calculation with all the electrons."}, "notes": ["Sites are numbered by element in the order of the structure's list, and are given only where an element's atoms differ by 0.05 e or more.", "A Bader charge is not an oxidation state: in a salt it's usually smaller, and in an alloy it also counts how the atoms share the space.", "Our own script averages the atoms' charges, and gives any maximum of the density on a bond between two like atoms of a non-metal or metalloid to those atoms.", "Electrons between the atoms, as in an electride, count as an atom's unless the density has a maximum there.", "The values leave out spin–orbit coupling."], "structure": {"cell": {"a": 10.758, "c": 4.288}, "sites": [["Ba", "2d", "1/3", "2/3", 0.2586], ["Pd", "6g", 0.0582, 0.4356, 0.7434], ["Pd", "6g", 0.123, 0.2557, 0.2705], ["Sn", "1a", 0, 0, 0], ["Sn", "6g", 0.1048, 0.7093, 0.7633]], "relaxed_in": "r²SCAN", "starting_structure": "a calculated one from the Alexandria database"}, "values": {"mean_charges_e": {"Ba": 1.25, "Pd": -0.5, "Sn": 0.49}, "charges_of_unlike_sites_e": {"Pd1": -0.56, "Pd2": -0.43, "Sn1": 0.7, "Sn2": 0.46}, "mean_basin_volumes_Å3": {"Ba": 24.9, "Pd": 20.3, "Sn": 19.4}}, "ground_state": {"method": "r²SCAN", "program": "our DFT code", "energy_above_hull_meV_per_atom": 51, "magnetic_order": "none"}, "run_times": {"this_property": ["Our DFT code, r²SCAN single point with Bader charges (21 atoms, 300 k-points): 56 s on 16 vCPUs (Intel Xeon)."]}}